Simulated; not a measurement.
{"material": "amorphous Hf₃₈Zr₂₉La₂₁Mg₁₂ oxide", "nominal_atomic_percent": {"Hf": 13.69, "La": 7.57, "Mg": 4.32, "O": 63.96, "Zr": 10.45}, "how_its_cells_were_made": "The learned potential PET-MAD-S 1.6 cooled 6 melts of about 101 atoms (starting temperature 4200 to 4500 K) at 93 to 290 K/ps, with its pressure corrected to DFT's, to 45% of their starting temperature, and then to 300 K in a few ps. VASP, in r²SCAN+rVV10 without spin, then relaxed each glass's atoms and volume at 0 K. Springs kept the hot anions from pairing. So fast a quench leaves more disorder than a real glass has, and the composition may really crystallise or unmix.", "cell": "Number 3 of 6. One cell's values scatter about the glass's.", "atoms_in_the_cell": {"Hf": 14, "La": 8, "Mg": 5, "O": 65, "Zr": 10}, "structure": {"method": "A learned potential's quench, last relaxed in r²SCAN+rVV10 by our DFT code.", "cubic_cell_side_angstrom": 11.019, "positions_angstrom": {"Hf": [[10.48, 7.39, 7.09], [10.89, 10.34, 5.79], [3.12, 0.37, 7.89], [7.48, 6.2, 9.17], [6.29, 3.08, 0.45], [2.08, 5.84, 5.19], [6.12, 0.98, 8.92], [5.09, 6.68, 2.79], [7.86, 5.44, 1.62], [9.46, 4.48, 7.31], [2.07, 4.22, 7.75], [8.17, 1.25, 5.69], [4.46, 5.43, 10.28], [0.04, 1.76, 7.6]], "La": [[5.37, 6.46, 6.3], [0.34, 9.85, 9.64], [2.59, 8.13, 0.7], [7.7, 9.04, 4.13], [3.01, 9.09, 4.53], [7.73, 8.93, 0.5], [2.75, 4.03, 2.17], [10.49, 3.45, 4.14]], "Mg": [[8.08, 1.52, 2.29], [3.39, 2.49, 10.11], [5.36, 0.0, 5.91], [8.8, 0.61, 10.27], [2.34, 7.75, 8.03]], "O": [[3.87, 6.12, 1.12], [1.44, 3.98, 5.75], [8.18, 2.57, 3.99], [2.18, 2.2, 8.27], [9.75, 8.65, 2.71], [3.89, 7.37, 9.72], [6.28, 4.27, 5.64], [6.6, 8.05, 9.59], [8.78, 6.55, 0.02], [3.75, 5.73, 4.05], [5.96, 1.85, 2.15], [6.22, 1.47, 5.04], [9.57, 2.75, 6.32], [9.67, 6.06, 8.66], [3.87, 4.48, 6.92], [7.69, 4.41, 8.16], [1.08, 0.04, 7.76], [5.3, 10.14, 7.84], [4.33, 3.6, 0.52], [9.94, 5.76, 5.9], [1.22, 2.42, 3.01], [7.24, 1.89, 7.52], [4.22, 0.6, 9.72], [2.82, 4.58, 9.6], [4.73, 1.68, 7.37], [5.18, 9.69, 0.52], [3.35, 0.24, 2.96], [6.9, 7.26, 1.94], [10.02, 1.34, 1.73], [0.56, 6.97, 1.24], [0.03, 3.73, 8.29], [9.39, 0.04, 4.43], [1.02, 5.2, 3.45], [9.64, 10.17, 0.27], [0.86, 8.78, 6.87], [9.6, 0.28, 7.13], [2.83, 9.55, 8.96], [10.48, 1.41, 9.68], [7.54, 10.5, 9.26], [1.32, 6.13, 7.27], [0.69, 1.36, 5.64], [0.95, 10.36, 3.99], [3.29, 0.06, 5.87], [0.03, 4.41, 0.3], [5.58, 5.58, 8.54], [3.92, 8.32, 2.57], [1.93, 2.21, 0.35], [1.13, 9.95, 1.04], [5.51, 2.98, 9.48], [6.13, 4.74, 2.58], [3.86, 2.81, 3.95], [6.53, 5.18, 10.88], [0.99, 7.5, 9.67], [7.13, 1.45, 10.71], [1.06, 7.49, 4.51], [8.15, 3.47, 1.21], [7.36, 10.55, 2.25], [7.49, 7.28, 7.33], [7.29, 10.35, 6.1], [9.3, 5.56, 2.99], [3.31, 7.45, 6.23], [9.45, 8.72, 5.93], [9.61, 8.63, 8.6], [6.02, 7.41, 4.4], [5.41, 10.03, 4.12]], "Zr": [[5.93, 3.12, 4.01], [4.82, 9.22, 9.6], [10.81, 6.87, 3.07], [7.92, 9.25, 7.69], [10.75, 6.18, 10.51], [2.38, 1.39, 4.29], [5.72, 3.52, 7.47], [0.08, 2.43, 0.34], [5.23, 10.84, 2.34], [10.68, 10.43, 2.24]]}}, "density": {"method": "The volume that VASP's r²SCAN+rVV10 gave after the learned potential's quench.", "known_error": "It was 4% from the measured density (root mean square) in 45 oxide glasses and dense films.", "g_per_cm3": 7.06}, "thermal_conductivity": {"method": "Calculated by the harmonic theory of Allen and Feldman, in r²SCAN+rVV10 without spin, by our plane-wave PAW DFT code. That relaxed the cell's atoms again at its volume, to 0.003 eV/Å, and found its force constants by perturbation theory, at 500 eV and Γ. They were interpolated to 4×4×4 wavevectors, with the long-ranged forces of the Born charges. A mode's diffusivity sums its couplings to the others by the heat flux, and we gave that sum's delta function a Gaussian's standard deviation of 1 meV, which is four spacings of the lower half of the modes. The modes have Bose–Einstein statistics, and the structure is frozen at every temperature. Anharmonicity, the long free paths of sound waves, any electrons' heat and a film's interfaces are left out.", "known_error": "It usually reads low, and it failed its check on films. For about 55 bulk oxide glasses at room temperature, it gave a median 0.8 of the measured value, and 0.65 to 1.1 for eight in ten. About a quarter of those were measured as diffusivities, which we multiplied by our own heat capacities. For 19 oxide and nitride films the median was 0.8 too, but that range was 0.5 to 1.6, and it predicted the changes between one laboratory's films no better than assuming none. In–Zn and In–Ga–Zn oxides read 0.45 to 0.75, and no oxide of Hf or Zr could be checked. Other temperatures are nearly unchecked, and the cold values can be much lower still, as Si₃N₄'s was at 100 K.", "at_300_k_w_per_m_k": 0.825, "along_x_y_and_z_at_300_k_w_per_m_k": [0.845, 0.84, 0.791], "by_temperature_w_per_m_k": {"100 K": 0.421, "150 K": 0.577, "200 K": 0.691, "250 K": 0.77, "300 K": 0.825, "400 K": 0.892, "500 K": 0.928, "600 K": 0.95}}, "dielectric_response": {"method": "Perturbation theory in r²SCAN+rVV10 by our DFT code, on a shifted 2×2×2 mesh, with the ions' part from the harmonic modes at Γ. One soft mode can dominate that part in a cell.", "known_error": "These weren't themselves checked against measurements. In 356 oxide cells both constants were a median 2% above those of a method in VASP, whose static constant erred by about 25% against measured oxides. That one was 1.6 to 1.8 times too high for five of nine films with much La or Zr, and only 0.4 to 0.6 of the four highest measured constants, those of Nb₂O₅, SrTa₂O₆, LaLuO₃ and a bismuth borate.", "electronic_dielectric_constant": 4.29, "static_dielectric_constant": 25.2, "mean_born_charges_e": {"Hf": 4.83, "La": 4.23, "Mg": 2.2, "O": -2.5, "Zr": 4.99}}, "notes_on_the_results": {"remarks": ["1 of the 6 melts showed Bragg peaks at first, and ended amorphous only when cooled again, faster."]}, "run_times": ["r²SCAN+rVV10 relaxation, perturbation theory with a field and Allen–Feldman sums in our DFT code (102 atoms): 646 s on 16 vCPUs (AMD EPYC)."]}